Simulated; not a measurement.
{"formula": "K2PbBe2F8", "space_group": "R-3m", "property": "band gap", "method": {"name": "HSE06, without phonons or spin–orbit coupling, but for the values that name the coupling", "program": "dft", "known_error": "In our tests on ten halides of Tl or Pb, HSE06 without spin–orbit coupling missed the measured gap by 0.3 eV on average, either way."}, "notes": ["HSE06's band edges were sought on its k-mesh, at points where the ground state's bands lie at or near their edges, and where its own levels pointed to a narrower gap. So a place that symmetry doesn't fix is usually taken from those bands, and is only rough.", "The change that spin–orbit coupling makes to the gap is from HSE06 made self-consistent with it.", "In our tests on five halides of Tl or Pb, HSE06's gap with the coupling was 0.4 to 1.0 eV narrower than the measured one.", "Coordinates of k are in the reciprocal axes of the conventional cell."], "structure": {"cell": {"a": 5.401, "c": 20.465}, "sites": [["K", "6c", 0, 0, 0.2025], ["Pb", "3a", 0, 0, 0], ["Be", "6c", 0, 0, 0.403], ["F", "6c", 0, 0, 0.3279], ["F", "18h", 0.1566, 0.8434, 0.5717]], "relaxed_in": "r²SCAN", "starting_structure": "a measured one from the Crystallography Open Database"}, "values": {"band_gap_eV": 7.12, "gap_type": "indirect", "valence_top_at": "near k = (0.25, 0.37, 1)", "conduction_bottom_at": "zone-boundary point k = (0.5, 0, 0.5)", "least_direct_gap_eV": 7.22, "least_direct_gap_at": "zone-boundary point k = (0.5, 0, 0.5)", "band_gap_with_spin_orbit_eV": 6.45, "least_direct_gap_with_spin_orbit_eV": 6.55}, "ground_state": {"method": "r²SCAN", "program": "dft", "energy_above_hull_meV_per_atom": 0, "band_gap_eV": 6.14, "band_gap_with_spin_orbit_eV": 5.45, "magnetic_order": "none"}, "run_times": {"this_property": ["HSE06 single point with band energies, 2 runs (13 atoms, bands at 3 k-points): 8 s (36 k-points) and 9 s (25 k-points) on 16 vCPUs (AMD EPYC).", "HSE06+SOC single point with band energies (13 atoms, 25 k-points, bands at 3 k-points): 49 s on 16 vCPUs (AMD EPYC).", "Together these used 18 vCPU-minutes."]}}